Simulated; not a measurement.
{"formula": "La6AsP4", "space_group": "Cmcm", "property": "electric field gradients and quadrupole couplings", "method": {"name": "r²SCAN+rVV10", "program": "dft", "known_error": "In our tests on 74 crystals, none a known magnet or with a U, 83 quadrupole couplings lay typically 10% from the measured ones, but small ones can be far off, and in four salts with nearly degenerate d orbitals Fe's Mössbauer splittings were mostly 1.6 to 3 times too large."}, "notes": ["The gradients are for atoms at rest. Vzz is the tensor's principal value of largest size. A coupling is the size of eQVzz/h, for the isotope's tabulated quadrupole moment Q (Stone, IAEA, INDC(NDS)-0833, 2021). A site's number counts its element's sites in the structure's order.", "The gradients are those of the magnetic state, whose order, uneven filling of the orbitals or slight distortion can give a site a gradient or an asymmetry that the structure's symmetry forbids. Where it makes a site's atoms differ, the largest is given. An NQR line leaves out the hyperfine field of that order, which would split it.", "The remaining notes are on the crystal's structure and ground state.", "r²SCAN+rVV10 can give a metal moments that are too large, or that the real one lacks, and can choose the wrong order."], "caution": "Some of these results are doubtful; see the notes after them.", "values": {"sites": {"La1": {"Vzz_1e21_V_per_m2": -0.95, "asymmetry": 0.29, "isotope": "139La", "quadrupole_coupling_size_MHz": 4.72, "highest_NQR_line_MHz": 1.0}, "La2": {"Vzz_1e21_V_per_m2": -6.03, "asymmetry": 0.32, "isotope": "139La", "quadrupole_coupling_size_MHz": 30.0, "highest_NQR_line_MHz": 6.37}, "La3": {"Vzz_1e21_V_per_m2": 13.7, "asymmetry": 0.01, "isotope": "139La", "quadrupole_coupling_size_MHz": 68.1, "highest_NQR_line_MHz": 14.6}, "La4": {"Vzz_1e21_V_per_m2": 6.92, "asymmetry": 0.07, "isotope": "139La", "quadrupole_coupling_size_MHz": 34.5, "highest_NQR_line_MHz": 7.38}, "As": {"Vzz_1e21_V_per_m2": 6.16, "asymmetry": 0.66, "Vzz_axis": "along c", "isotope": "75As", "quadrupole_coupling_size_MHz": 46.3, "highest_NQR_line_MHz": 24.8}, "P1": {"Vzz_1e21_V_per_m2": 0.31, "asymmetry": 0.71}, "P2": {"Vzz_1e21_V_per_m2": -0.54, "asymmetry": 0.94}}}, "structure": {"cell": {"a": 4.251, "b": 13.979, "c": 21.411}, "sites": [["La", "4a", 0, 0, 0], ["La", "4c", 0, 0.1782, 0.25], ["La", "8f", 0, 0.2753, 0.5819], ["La", "8f", 0, 0.4538, 0.1636], ["As", "4c", 0, 0.8357, 0.25], ["P", "8f", 0, 0.0891, 0.1278], ["P", "8f", 0, 0.3622, 0.0433]], "relaxed_in": "r²SCAN+rVV10", "starting_structure": "a calculated one from the Alexandria database"}, "ground_state": {"method": "r²SCAN+rVV10", "program": "dft", "energy_above_hull_meV_per_atom": 2, "magnetic_order": "ferromagnetic", "kind_of_order_is_decided_in_this_method": false}, "notes_on_the_results": {"notes": ["By Löwdin's projections, As's p orbital along the axis of Vzz holds 1.34 electrons, and the two across it 1.34 each on average. These counts move charge from anions to cations, so they compare only between sites with like neighbours, and to about 0.03 electron. In our tests an imbalance of under 0.2 electron followed the gradient poorly.", "At La1, La2, La3, La4, P1 and P2, a coarser mesh of k-points may change the gradient by up to a quarter, or by 0.04 × 10²¹ V/m² where it is small.", "Where the asymmetry is near 1, Vzz's sign and axis say little.", "The remaining notes are on the crystal's structure and ground state.", "The magnetic order is undecided, since a rougher run with opposed spins, which are slight within the atomic spheres, ended near or below parallel spins and wasn't followed up."]}, "run_times": {"this_property": ["r²SCAN+rVV10 single point with electric field gradients, 2 runs (22 atoms, spin-polarised): 1.9 min (160 k-points) and 2.4 min (300 k-points) on 16 vCPUs (AMD EPYC).", "r²SCAN+rVV10 single point (22 atoms, 160 k-points, spin-polarised): 2.4 min on 16 vCPUs (AMD EPYC).", "Together these used 1.8 vCPU-hours."]}}